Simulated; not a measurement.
{"formula": "SrSO4", "space_group": "Pnma", "property": "an insulator's onset of absorption, refractive index and limiting solar efficiency", "method": {"name": "an absorption spectrum, starting from the crystal as relaxed in r²SCAN", "program": "dft", "settings": {"gap": "G0W0", "wavelength": 589, "thickness": 500}, "run_in": "r²SCAN", "by_quantity": ["optical gap: r²SCAN with independent particles and G₀W₀'s gap, where absorption reaches 1 per μm; by direct transitions alone, 0.74 eV above the indirect gap", "band gap: G₀W₀ from r²SCAN", "birefringence: r²SCAN with independent particles and G₀W₀'s gap, at 589 nm; in size", "birefringence: r²SCAN with independent particles and G₀W₀'s gap, at long wavelengths; in size", "electronic permittivity: r²SCAN with independent particles and G₀W₀'s gap; a mean over directions", "refractive index: r²SCAN with independent particles and G₀W₀'s gap, at 589 nm; a mean over directions", "refractive index: r²SCAN with independent particles and G₀W₀'s gap, at long wavelengths; a mean over directions"], "in_general": "Direct transitions are summed as independent particles, usually on r²SCAN's bands, and all are moved by one shift, to the chosen method's least direct gap. Excitons, local fields, phonons and spin–orbit coupling are left out. Abbe numbers are typically a quarter too high, and absorption near the edge is often only half the measured. The DFT code gives the shifted dielectric function and the gap's transitions, from few k-points, since it interpolates by k·p theory. Our own scripts work out the absorption, indices, Kane energy and a film's limiting efficiency under NREL's ASTM G173 spectrum.", "caveats": ["A shift to G₀W₀'s gap, with no excitons to draw the absorption back down, tends to make the index and its dispersion too low, most where the gap is wide."]}, "notes": ["A shift to G₀W₀'s gap, with no excitons to draw the absorption back down, tends to make the index and its dispersion too low, most where the gap is wide. Our tests of the index and the Abbe number were with HSE06's gap."], "structure": {"cell": {"a": 8.361, "b": 5.353, "c": 6.884}, "sites": [["Sr", "4c", 0.1838, 0.25, 0.1572], ["S", "4c", 0.0629, 0.25, 0.6842], ["O", "4c", 0.1952, 0.25, 0.5421], ["O", "4c", 0.4057, 0.25, 0.9095], ["O", "8d", 0.0781, 0.0249, 0.8104]], "relaxed_in": "r²SCAN", "starting_structure": "a measured one from the Crystallography Open Database"}, "values": {"photon_energy_at_which_absorption_reaches_1_per_μm_in_eV": "10.38 (by direct transitions alone, 0.74 eV above the indirect gap)", "height_of_the_onset_of_absorption_above_the_band_gap_in_eV": 0.74, "Kane_energy_of_the_transition_across_the_least_direct_gap_in_eV": 0.22, "spread_of_the_onset_of_absorption_between_polarisations_in_eV": 0.56, "absorption_coefficient_at_589_nm_in_per_μm": 0, "limiting_solar_efficiency_of_a_film_500_nm_thick_in_%": 0, "refractive_index_at_589_nm": 1.61, "refractive_index_at_589_nm_if_that_lies_below_the_direct_gap": 1.61, "long-wave_refractive_index_by_independent_particles": 1.6, "electronic_permittivity_by_independent_particles": 2.57, "birefringence_at_589_nm": 0.018, "birefringence_at_589_nm_if_that_lies_below_the_direct_gap": 0.018, "long-wave_birefringence_by_independent_particles": 0.018, "Abbe_number": 107.8, "band_gap_by_G₀W₀_to_which_the_spectrum_is_moved_in_eV": 9.64}, "notes_on_the_results": {"notes": ["Optical spectrum by independent particles, in the DFT code with r²SCAN, without excitons, local fields, phonons or spin–orbit coupling. Every transition is moved up by 2.67 eV, which makes the least direct gap the same as in G₀W₀ from r²SCAN, 9.72 eV. The band gap in G₀W₀ from r²SCAN is 9.64 eV, and without phonons nothing is absorbed between the two.", "The transition across r²SCAN's least direct gap, at Γ, is weak: its Kane energy 2|p|²/m is 0.22 eV, as a mean over polarisations (0.00 along a, 0.66 along b and 0.00 along c). The first one at that point whose mean Kane energy is 1 eV or more lies 1.13 eV higher.", "Averaged over polarisations, absorption reaches 1 per μm (10⁴ cm⁻¹) at 10.38 eV, which is 0.74 eV above the band gap of 9.64 eV, and 10 per μm at 10.83 eV. At 589 nm (2.10 eV) there is none. Direct absorption that is under 1 per μm, but can still matter in a thick piece, begins at the least direct gap of 9.72 eV.", "Some polarisation reaches 1 per μm at 10.13 eV, and at 10.69 eV all of them do, a spread of 0.56 eV. By axis, it is first reached at 10.42 eV along a, 10.13 eV along b and 10.69 eV along c.", "Up to 17 eV, the mean ε₂ has peaks of 3.1 at 11.7 eV, 4.6 at 13.7 eV and 2.5 at 16.4 eV.", "With the ions held, the mean permittivity is 2.57 in the static limit, for a long-wave index of 1.60 and a birefringence of 0.018. At 589 nm the mean refractive index is 1.61 (1.62 along a, 1.61 along b and 1.61 along c), with a birefringence of 0.018. The mean index rises by 0.0057 from 656 to 486 nm, for an Abbe number of 107.8.", "So wide a gap takes little sunlight: a film 500 nm thick would have a limiting efficiency of 0.0%."]}, "run_times": {"this_calculation": ["G₀W₀@r²SCAN quasiparticle energies with their ground state, 4 runs (24 atoms): from 49 s (2 k-points, 780 bands, 100 eV screening cutoff) to 7.0 min (12 k-points, 780 bands, 100 eV screening cutoff) on 4 vCPUs, summing to 15 min.", "G₀W₀@r²SCAN quasiparticle energies with their ground state, 2 runs (24 atoms): 11 min (24 k-points, 780 bands, 100 eV screening cutoff) and 15 min (2 k-points, 3,013 bands, 260 eV screening cutoff) on 16 vCPUs (AMD EPYC).", "r²SCAN single point with band energies (24 atoms, 36 k-points, bands at 10 k-points): 9 s on 4 vCPUs (AMD EPYC).", "r²SCAN single point with independent-particle optics, 2 runs (24 atoms, 60 k-points): 20 s (1 k-point for the optics, 72 empty bands) and 4.5 min (98 empty bands) on 4 vCPUs.", "Together these used 8.5 vCPU-hours."]}}